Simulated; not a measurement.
{"formula": "K3TaS4", "space_group": "Pnma", "property": "lattice thermal conductivity", "of": {"temperature_K": 300}, "method": {"name": "the phonons' Boltzmann equation with three-phonon, four-phonon and isotope scattering, and wave-like tunnelling between branches, on forces from r²SCAN+rVV10", "program": "The DFT code, phono3py 4.13 and FourPhonon 1.3, with our own scripts for the force constants", "known_error": "In our tests near 300 K, some in PBEsol, crystals that were too anharmonic for this method or had imaginary modes came out at 0.3 to 4 times the measured value."}, "notes": ["An element's sites are numbered in the order in which the structure lists them.", "Wavevectors q are in the reciprocal axes of the conventional cell.", "The values leave out spin–orbit coupling.", "The remaining notes are on the crystal's structure and ground state.", "The gap in r²SCAN+rVV10 is typically 20 to 30% too narrow, by our tests."], "caution": "Some of these results are doubtful; see the notes after them.", "structure": {"cell": {"a": 9.238, "b": 10.625, "c": 9.344}, "sites": [["K", "4c", 0.1347, 0.25, 0.0825], ["K", "8d", 0.0563, 0.5441, 0.2885], ["Ta", "4c", 0.2135, 0.25, 0.5139], ["S", "4c", 0.1917, 0.25, 0.7557], ["S", "4c", 0.4882, 0.25, 0.085], ["S", "8d", 0.1665, 0.5732, 0.9475]], "relaxed_in": "r²SCAN+rVV10", "starting_structure": "a measured one from the Crystallography Open Database"}, "values": {"conductivity_W_per_m_K": null}, "ground_state": {"method": "r²SCAN+rVV10", "program": "dft", "energy_above_hull_meV_per_atom": 0, "magnetic_order": "none"}, "notes_on_the_results": {"notes": ["The conductivity isn't settled, since at 300 K the calculated widths of its phonons are on average 8.3% of their frequencies, and we trust this perturbation theory only up to 8%. Without four-phonon scattering, whose calculated rates are unsure once they are so high, the mean width would be 5.2%. The fitted force constants give no imaginary phonon.", "The solution itself came to 0.33 W/(m K), as a mean over directions. That and the figures below may be far off, and count as no values. In our tests, crystals that were too anharmonic mostly came out at 0.4 to 0.9 times their measured conductivities, but CuI at 4 times. The force constants were fitted to the forces in 46 randomly displaced supercells, with Born charges found by perturbation theory with r²SCAN.", "By direction, the solution came to 0.35 W/(m K) along a, 0.36 along b and 0.29 along c.", "The heat capacity is 1.34 MJ/(m³ K). In displacements as large as classical thermal motion's, the cubic forces are 19% of the harmonic ones. The strongest bonds set that figure, which says little of a loosely held atom. Over all the modes, most of which carry little heat, the phonons' widths are on average 8.3% of their frequencies, and would be 5.2% without four-phonon scattering. Four-phonon collisions make 27% of the scattering of those that carry the heat.", "Half of the heat is carried by phonons below 29 cm⁻¹, and nine tenths below 120, in a spectrum that reaches 454 and whose widest gap runs from 201 to 416. Half is carried by free paths of over 2.7 nm, in modes that hold 0.92% of the heat capacity. Half is carried by phonons that are faster than 1.5 km/s, and half by those that live longer than 1.9 ps. These medians follow whichever modes still carry the heat, so more scattering can raise them.", "By frequency, in steps of 20 cm⁻¹ from zero, the shares of the heat are 31, 30, 15, 7, 4, 3, 3, 1, 1 and 1%, with 4% above 200. By branch, counted from the lowest at each wavevector, the first 6 carry 14, 27, 16, 3, 4 and 3%, and the other 90 together 33%.", "These are the 8 modes with the largest shares of the heat on this mesh of 175 wavevectors, each with its number of equivalent wavevectors, its frequency, speed and lifetime, and their joint share: branch 2 at q = (1/7, 0, 0), ×2, 9 cm⁻¹, 1.8 km/s, 42 ps, 6.4%; branch 2 at q = (0, 0, 1/5), ×2, 13 cm⁻¹, 1.7 km/s, 25 ps, 5.2%; branch 3 at q = (0, 0, 1/5), ×2, 23 cm⁻¹, 2.9 km/s, 6.5 ps, 4.2%; branch 1 at q = (0, 1/5, 0), ×2, 11 cm⁻¹, 2.0 km/s, 7.3 ps, 1.9%; branch 3 at q = (0, 1/5, 0), ×2, 19 cm⁻¹, 3.0 km/s, 3.4 ps, 1.9%; branch 2 at q = (1/7, 1/5, 0), ×4, 14 cm⁻¹, 1.8 km/s, 5.5 ps, 1.8%; branch 2 at q = (2/7, 0, 0), ×2, 18 cm⁻¹, 1.9 km/s, 12 ps, 1.7%; branch 3 at q = (1/7, 0, 1/5), ×4, 28 cm⁻¹, 2.9 km/s, 1.7 ps, 1.7%. The modes nearest Γ also stand for the longer waves that the mesh misses, so their shares, and those of the lowest frequencies, depend on the mesh. The four-phonon rates are sampled at random, so the lifetime and share of a mode that is scattered mostly that way can be far off.", "It would be 32% higher without four-phonon scattering, 1% higher with one isotope of each element, and the same by relaxation times. Tunnelling between modes gives 55% of it, or 0.18 W/(m K), which is left out of the shares of the heat above. Our own correction for the longest sound waves, which phono3py's mesh samples poorly, gives 6% of the conductivity. In grains of 100 nm, whose walls scatter every phonon, it is 0.32 W/(m K), or 97% as much. That includes 0.18 W/(m K) of tunnelling, which was calculated again with the walls' scattering added to the modes' widths. Of the heat in those grains, tunnelling aside, half is carried below 34 cm⁻¹ and nine tenths below 126, and the lowest three branches carry 53%. With tunnelling, the conductivity within such a grain is 0.33 W/(m K) along a, 0.35 along b and 0.27 along c. Tunnelling isn't calculated again for the mean values without four-phonon scattering and with one isotope of each element, but is held at 0.18 W/(m K).", "By the fitted force constants, the lowest optical mode at Γ is 33 cm⁻¹, moving the atoms mostly along b, with 53% of its kinetic energy on K (42% on K1 and 11% on K2), 24% on S (24% on S3) and 23% on Ta; and the lowest mode of the waves that double the cell, at q = (1/2, 0, 1/2), is 22 cm⁻¹, moving the atoms mostly along b, with 39% of its kinetic energy on K (26% on K1 and 13% on K2), 33% on S (27% on S3) and 28% on Ta. Under 40 cm⁻¹ the fit can be off by tens of cm⁻¹, and can hide a weak instability. A mode can be low because its atoms are heavy, so these shares needn't show which atom is held most loosely.", "At 300 K its phonons are strongly damped. Heat then also shifts their frequencies, which is left out, and can change the value by a third or more.", "A separate calculation of its harmonic spectrum, by frozen waves, found no imaginary mode at its own wavevectors."]}, "run_times": {"this_property": ["Drawing of randomly displaced supercells: 2 s on 4 vCPUs (AMD EPYC).", "r²SCAN+rVV10 single point, 50 runs: from 18 s (96 atoms, 4 k-points) to 4.2 min (160 atoms, 2×2×2 k-mesh) on 16 vCPUs, summing to 39 min.", "r²SCAN DFPT permittivity and Born charges with their ground state (32 atoms, 3×3×3 k-mesh, further k-points of its own for the field's response): 41 s on 16 vCPUs (Intel Xeon).", "phono3py and FourPhonon, phonon Boltzmann transport with three-phonon scattering and randomly sampled four-phonon processes, after a fit of force constants to given forces (32 atoms, 175 three-phonon q-points): 4.9 min on 16 vCPUs (AMD EPYC).", "Together these used 12 vCPU-hours."]}}